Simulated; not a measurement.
{"series": "Guests in place of Si at the coincidence interface of B20 CoSi(001) with N-terminated TiN(111)", "what_changes": "the guest", "about": "These values are gathered from the members' own records, and the series may have further members that aren't given here. A pair of members is compared in the methods that have both. The methods disagree on it if two put it in opposite orders, each by more than any stated margin, and it's otherwise too close to tell if one is within that margin. Signs are counted likewise. A percentage is null where the mean size is within the margin. Agreement between methods doesn't show that they're right.", "quantities": [{"quantity": "segregation energy, in eV: the guest's lowest form at the interface less its lowest in the bulk, so negative where it's bound", "methods_and_checks": [{"for": ["B in place of Si", "C in place of Si", "P in place of Si", "Cl in place of Si", "As in place of Si", "Sb in place of Si"], "about": "r²SCAN relaxations, from a learned potential's search, with the other methods as single points on those structures, scaled to their own lattices. They're at 0 K, with one guest in a small periodic cell. A guest is kept to its named sort of site, in the bulk too, though it may prefer another. In our tests on 6 cases at interfaces, twice the area moved the lowest segregation energy by 0.04 eV on average (8% of the mean size, and at most 0.11 eV), and the change in the work of separation by 0.07 eV on average (8% of the mean size, and at most 0.18 eV). Harder searches on other potentials found a form over 0.05 eV lower, in the bulk or at the interface, in none of 20 random cases, and on the faces in 4 of 20. None of those tests had a compound wire or SiO2. Too few measurements could be compared to pass or fail our segregation energies at interfaces. Against the only one, a loosely measured enthalpy at Al's interface with Al₂O₃, r²SCAN bound the guest too weakly, by 57% of the measured size."}, {"for": ["Co in place of Si"], "about": "r²SCAN relaxations, from a learned potential's search, with the other methods as single points on those structures, scaled to their own lattices. They're at 0 K, with one guest in a small periodic cell. A guest is kept to its named sort of site, in the bulk too, though it may prefer another. In our tests on 6 cases at interfaces, twice the area moved the lowest segregation energy by 0.04 eV on average (8% of the mean size, and at most 0.11 eV), and the change in the work of separation by 0.07 eV on average (8% of the mean size, and at most 0.18 eV). Harder searches on other potentials found a form over 0.05 eV lower, in the bulk or at the interface, in none of 20 random cases, and on the faces in 4 of 20. None of those tests had a compound wire or SiO2. Too few measurements could be compared to pass or fail our segregation energies at interfaces. Against the only one, a loosely measured enthalpy at Al's interface with Al₂O₃, r²SCAN bound the guest too weakly, by 57% of the measured size."}], "members": [{"member": "B in place of Si", "note": "r²SCAN gives CoSi moments here that are probably that functional's error, and which have moved its values at such interfaces by up to about 30%. So the other methods are the better guide. In r²SCAN, at the interface, the final single point has forces of up to 0.47 eV/Å, so the form may lie somewhat lower. In r²SCAN and RPBE, at the interface, the cell without the guest is magnetic, which may be an artefact.", "r²SCAN": -0.85, "PBEsol": -0.58, "RPBE": -0.81}, {"member": "C in place of Si", "note": "r²SCAN gives CoSi moments here that are probably that functional's error, and which have moved its values at such interfaces by up to about 30%. So the other methods are the better guide. In r²SCAN, at the interface, the final single point has forces of up to 0.51 eV/Å, so the form may lie somewhat lower. In r²SCAN and RPBE, at the interface, the cell without the guest is magnetic, which may be an artefact.", "r²SCAN": -2.1, "PBEsol": -1.47, "RPBE": -1.78}, {"member": "P in place of Si", "note": "r²SCAN gives CoSi moments here that are probably that functional's error, and which have moved its values at such interfaces by up to about 30%. So the other methods are the better guide. In r²SCAN, at the interface, the final single point has forces of up to 0.36 eV/Å, so the form may lie somewhat lower. In r²SCAN and RPBE, at the interface, the cell without the guest is magnetic, which may be an artefact.", "r²SCAN": -0.54, "PBEsol": -0.43, "RPBE": -0.47}, {"member": "Cl in place of Si", "note": "r²SCAN gives CoSi moments here that are probably that functional's error, and which have moved its values at such interfaces by up to about 30%. So the other methods are the better guide. In r²SCAN and RPBE, at the interface, the cell without the guest is magnetic, which may be an artefact.", "r²SCAN": -2.49, "PBEsol": -1.35, "RPBE": -1.84}, {"member": "Co in place of Si", "note": "r²SCAN gives CoSi moments here that are probably that functional's error, and which have moved its values at such interfaces by up to about 30%. So the other methods are the better guide. In r²SCAN and RPBE, at the interface, the cell without the guest is magnetic, which may be an artefact.", "r²SCAN": -1.31, "PBEsol": -0.89, "RPBE": -0.88}, {"member": "As in place of Si", "note": "r²SCAN gives CoSi moments here that are probably that functional's error, and which have moved its values at such interfaces by up to about 30%. So the other methods are the better guide. In r²SCAN, at the interface, the final single point has forces of up to 0.35 eV/Å, so the form may lie somewhat lower. In r²SCAN and RPBE, at the interface, the cell without the guest is magnetic, which may be an artefact.", "r²SCAN": -0.68, "PBEsol": -0.58, "RPBE": -0.61}, {"member": "Sb in place of Si", "note": "r²SCAN gives CoSi moments here that are probably that functional's error, and which have moved its values at such interfaces by up to about 30%. So the other methods are the better guide. In r²SCAN, at the interface, the final single point has forces of up to 0.35 eV/Å, so the form may lie somewhat lower. In r²SCAN and RPBE, at the interface, the cell without the guest is magnetic, which may be an artefact.", "r²SCAN": -1.52, "PBEsol": -1.42, "RPBE": -1.49}], "agreement": {"margin": 0.05, "PBEsol against r²SCAN": {"on_each_member's_sign": {"agree": 7, "disagree": 0}, "on_each_pair's_order": {"agree": 17, "disagree": 2, "too_close_to_tell": 2}, "mean_difference": 0.396, "mean_absolute_difference_as_percent_of_the_mean_size": 29.2, "mean_absolute_difference_in_changes_between_members_as_percent_of_their_mean_size": 48.0}, "RPBE against r²SCAN": {"on_each_member's_sign": {"agree": 7, "disagree": 0}, "on_each_pair's_order": {"agree": 21, "disagree": 0}, "mean_difference": 0.23, "mean_absolute_difference_as_percent_of_the_mean_size": 17.0, "mean_absolute_difference_in_changes_between_members_as_percent_of_their_mean_size": 30.9}}}, {"quantity": "change in the ideal work of separation, in eV for each guest, when the interface is parted into two free faces, with the guest on the face of the wire", "methods_and_checks": [{"for": ["B in place of Si", "C in place of Si", "Cl in place of Si", "As in place of Si", "Sb in place of Si"], "about": "r²SCAN relaxations, from a learned potential's search, with the other methods as single points on those structures, scaled to their own lattices. They're at 0 K, with one guest in a small periodic cell. A guest is kept to its named sort of site, in the bulk too, though it may prefer another. In our tests on 6 cases at interfaces, twice the area moved the lowest segregation energy by 0.04 eV on average (8% of the mean size, and at most 0.11 eV), and the change in the work of separation by 0.07 eV on average (8% of the mean size, and at most 0.18 eV). Harder searches on other potentials found a form over 0.05 eV lower, in the bulk or at the interface, in none of 20 random cases, and on the faces in 4 of 20. None of those tests had a compound wire or SiO2. This sort missed its lab check, of the sign of a guest's effect on adhesion. With the guest in the lowest form that counted on either face, r²SCAN (in some cases r²SCAN+rVV10) had the right sign in 12 of 13 cases where it lowers a measured adhesion, and in 6 of 11 where it raises one (3 of 11 before we found values on oxides' faces unsound, and stopped counting them). With the guest kept on the wire's face those were 9 of 13 and 9 of 11. Most of the measurements are loose, and a bare face can be far more reactive than a real one."}, {"for": ["Co in place of Si"], "about": "r²SCAN relaxations, from a learned potential's search, with the other methods as single points on those structures, scaled to their own lattices. They're at 0 K, with one guest in a small periodic cell. A guest is kept to its named sort of site, in the bulk too, though it may prefer another. In our tests on 6 cases at interfaces, twice the area moved the lowest segregation energy by 0.04 eV on average (8% of the mean size, and at most 0.11 eV), and the change in the work of separation by 0.07 eV on average (8% of the mean size, and at most 0.18 eV). Harder searches on other potentials found a form over 0.05 eV lower, in the bulk or at the interface, in none of 20 random cases, and on the faces in 4 of 20. None of those tests had a compound wire or SiO2. This sort missed its lab check, of the sign of a guest's effect on adhesion. With the guest in the lowest form that counted on either face, r²SCAN (in some cases r²SCAN+rVV10) had the right sign in 12 of 13 cases where it lowers a measured adhesion, and in 6 of 11 where it raises one (3 of 11 before we found values on oxides' faces unsound, and stopped counting them). With the guest kept on the wire's face those were 9 of 13 and 9 of 11. Most of the measurements are loose, and a bare face can be far more reactive than a real one."}], "members": [{"member": "B in place of Si", "note": "r²SCAN gives CoSi moments here that are probably that functional's error, and which have moved its values at such interfaces by up to about 30%. So the other methods are the better guide. In r²SCAN, at the interface, the final single point has forces of up to 0.47 eV/Å, so the form may lie somewhat lower. In r²SCAN and RPBE, at the interface, the cell without the guest is magnetic, which may be an artefact. In r²SCAN and RPBE, on the faces, the cell without the guest is magnetic, which may be an artefact.", "r²SCAN": 0.59, "PBEsol": 0.41, "RPBE": 0.59}, {"member": "C in place of Si", "note": "r²SCAN gives CoSi moments here that are probably that functional's error, and which have moved its values at such interfaces by up to about 30%. So the other methods are the better guide. In r²SCAN, at the interface, the final single point has forces of up to 0.51 eV/Å, so the form may lie somewhat lower. In r²SCAN and RPBE, at the interface, the cell without the guest is magnetic, which may be an artefact. In r²SCAN and RPBE, on the faces, the cell without the guest is magnetic, which may be an artefact.", "r²SCAN": 0.66, "PBEsol": 0.1, "RPBE": 0.43}, {"member": "Cl in place of Si", "note": "r²SCAN gives CoSi moments here that are probably that functional's error, and which have moved its values at such interfaces by up to about 30%. So the other methods are the better guide. In r²SCAN and RPBE, at the interface, the cell without the guest is magnetic, which may be an artefact. In r²SCAN and RPBE, on the faces, the cell without the guest is magnetic, which may be an artefact.", "r²SCAN": -2.83, "PBEsol": -3.09, "RPBE": -2.89}, {"member": "Co in place of Si", "note": "r²SCAN gives CoSi moments here that are probably that functional's error, and which have moved its values at such interfaces by up to about 30%. So the other methods are the better guide. In r²SCAN and RPBE, at the interface, the cell without the guest is magnetic, which may be an artefact. In r²SCAN and RPBE, on the faces, the cell without the guest is magnetic, which may be an artefact.", "r²SCAN": 0.91, "PBEsol": 0.6, "RPBE": 0.55}, {"member": "As in place of Si", "note": "r²SCAN gives CoSi moments here that are probably that functional's error, and which have moved its values at such interfaces by up to about 30%. So the other methods are the better guide. In r²SCAN, at the interface, the final single point has forces of up to 0.35 eV/Å, so the form may lie somewhat lower. In r²SCAN and RPBE, at the interface, the cell without the guest is magnetic, which may be an artefact. In r²SCAN and RPBE, on the faces, the cell without the guest is magnetic, which may be an artefact.", "r²SCAN": -1.05, "PBEsol": -0.93, "RPBE": -0.96}, {"member": "Sb in place of Si", "note": "r²SCAN gives CoSi moments here that are probably that functional's error, and which have moved its values at such interfaces by up to about 30%. So the other methods are the better guide. In r²SCAN, at the interface, the final single point has forces of up to 0.35 eV/Å, so the form may lie somewhat lower. In r²SCAN and RPBE, at the interface, the cell without the guest is magnetic, which may be an artefact. In r²SCAN and RPBE, on the faces, the cell without the guest is magnetic, which may be an artefact.", "r²SCAN": -1.57, "PBEsol": -1.43, "RPBE": -1.32}], "agreement": {"margin": 0.05, "PBEsol against r²SCAN": {"on_each_member's_sign": {"agree": 6, "disagree": 0}, "on_each_pair's_order": {"agree": 14, "disagree": 1}, "mean_difference": -0.175, "mean_absolute_difference_as_percent_of_the_mean_size": 20.6, "mean_absolute_difference_in_changes_between_members_as_percent_of_their_mean_size": 18.0}, "RPBE against r²SCAN": {"on_each_member's_sign": {"agree": 6, "disagree": 0}, "on_each_pair's_order": {"agree": 13, "disagree": 1, "too_close_to_tell": 1}, "mean_difference": -0.0517, "mean_absolute_difference_as_percent_of_the_mean_size": 13.0, "mean_absolute_difference_in_changes_between_members_as_percent_of_their_mean_size": 15.1}}}, {"quantity": "change in the ideal work of separation, in eV for each guest, when the interface is parted into two free faces, with the guest on the face of the other material", "methods_and_checks": [{"for": ["B in place of Si", "C in place of Si", "Cl in place of Si", "Sb in place of Si"], "about": "r²SCAN relaxations, from a learned potential's search, with the other methods as single points on those structures, scaled to their own lattices. They're at 0 K, with one guest in a small periodic cell. A guest is kept to its named sort of site, in the bulk too, though it may prefer another. In our tests on 6 cases at interfaces, twice the area moved the lowest segregation energy by 0.04 eV on average (8% of the mean size, and at most 0.11 eV), and the change in the work of separation by 0.07 eV on average (8% of the mean size, and at most 0.18 eV). Harder searches on other potentials found a form over 0.05 eV lower, in the bulk or at the interface, in none of 20 random cases, and on the faces in 4 of 20. None of those tests had a compound wire or SiO2. This sort missed its lab check, of the sign of a guest's effect on adhesion. With the guest in the lowest form that counted on either face, r²SCAN (in some cases r²SCAN+rVV10) had the right sign in 12 of 13 cases where it lowers a measured adhesion, and in 6 of 11 where it raises one (3 of 11 before we found values on oxides' faces unsound, and stopped counting them). With the guest kept on the wire's face those were 9 of 13 and 9 of 11. Most of the measurements are loose, and a bare face can be far more reactive than a real one."}, {"for": ["Co in place of Si"], "about": "r²SCAN relaxations, from a learned potential's search, with the other methods as single points on those structures, scaled to their own lattices. They're at 0 K, with one guest in a small periodic cell. A guest is kept to its named sort of site, in the bulk too, though it may prefer another. In our tests on 6 cases at interfaces, twice the area moved the lowest segregation energy by 0.04 eV on average (8% of the mean size, and at most 0.11 eV), and the change in the work of separation by 0.07 eV on average (8% of the mean size, and at most 0.18 eV). Harder searches on other potentials found a form over 0.05 eV lower, in the bulk or at the interface, in none of 20 random cases, and on the faces in 4 of 20. None of those tests had a compound wire or SiO2. This sort missed its lab check, of the sign of a guest's effect on adhesion. With the guest in the lowest form that counted on either face, r²SCAN (in some cases r²SCAN+rVV10) had the right sign in 12 of 13 cases where it lowers a measured adhesion, and in 6 of 11 where it raises one (3 of 11 before we found values on oxides' faces unsound, and stopped counting them). With the guest kept on the wire's face those were 9 of 13 and 9 of 11. Most of the measurements are loose, and a bare face can be far more reactive than a real one."}], "members": [{"member": "B in place of Si", "note": "r²SCAN gives CoSi moments here that are probably that functional's error, and which have moved its values at such interfaces by up to about 30%. So the other methods are the better guide. In r²SCAN, at the interface, the final single point has forces of up to 0.47 eV/Å, so the form may lie somewhat lower. In r²SCAN and RPBE, at the interface, the cell without the guest is magnetic, which may be an artefact. In r²SCAN and RPBE, on the faces, the cell without the guest is magnetic, which may be an artefact.", "r²SCAN": -0.49, "PBEsol": -0.7, "RPBE": -0.22}, {"member": "C in place of Si", "note": "r²SCAN gives CoSi moments here that are probably that functional's error, and which have moved its values at such interfaces by up to about 30%. So the other methods are the better guide. In r²SCAN, at the interface, the final single point has forces of up to 0.51 eV/Å, so the form may lie somewhat lower. In r²SCAN and RPBE, at the interface, the cell without the guest is magnetic, which may be an artefact. In r²SCAN and RPBE, on the faces, the cell without the guest is magnetic, which may be an artefact.", "r²SCAN": 0.86, "PBEsol": 0.16, "RPBE": 0.59}, {"member": "Cl in place of Si", "note": "r²SCAN gives CoSi moments here that are probably that functional's error, and which have moved its values at such interfaces by up to about 30%. So the other methods are the better guide. In r²SCAN and RPBE, at the interface, the cell without the guest is magnetic, which may be an artefact. In r²SCAN and RPBE, on the faces, the cell without the guest is magnetic, which may be an artefact.", "r²SCAN": -2.1, "PBEsol": -1.56, "RPBE": -2.32}, {"member": "Co in place of Si", "note": "r²SCAN gives CoSi moments here that are probably that functional's error, and which have moved its values at such interfaces by up to about 30%. So the other methods are the better guide. In r²SCAN and RPBE, at the interface, the cell without the guest is magnetic, which may be an artefact. In r²SCAN and RPBE, on the faces, the cell without the guest is magnetic, which may be an artefact.", "r²SCAN": 1.09, "PBEsol": 0.96, "RPBE": 1.02}, {"member": "Sb in place of Si", "note": "r²SCAN gives CoSi moments here that are probably that functional's error, and which have moved its values at such interfaces by up to about 30%. So the other methods are the better guide. In r²SCAN, at the interface, the final single point has forces of up to 0.35 eV/Å, so the form may lie somewhat lower. In r²SCAN and RPBE, at the interface, the cell without the guest is magnetic, which may be an artefact. In r²SCAN and RPBE, on the faces, the cell without the guest is magnetic, which may be an artefact.", "r²SCAN": -0.6, "PBEsol": -0.34, "RPBE": -0.01}], "agreement": {"margin": 0.05, "PBEsol against r²SCAN": {"on_each_member's_sign": {"agree": 5, "disagree": 0}, "on_each_pair's_order": {"agree": 9, "disagree": 1}, "mean_difference": -0.048, "mean_absolute_difference_as_percent_of_the_mean_size": 35.8, "mean_absolute_difference_in_changes_between_members_as_percent_of_their_mean_size": 37.6}, "RPBE against r²SCAN": {"on_each_member's_sign": {"agree": 4, "disagree": 0, "too_close_to_tell": 1}, "on_each_pair's_order": {"agree": 9, "disagree": 1}, "mean_difference": 0.06, "mean_absolute_difference_as_percent_of_the_mean_size": 27.6, "mean_absolute_difference_in_changes_between_members_as_percent_of_their_mean_size": 28.2}}}]}